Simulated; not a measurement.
{"formula": "VOF2", "space_group": "P1", "property": "surface energy and band edges", "of": {"face": "(0 1 0)", "terminations": ["F, with VF2 at 0.34 Å beneath it as cut", "O, with 2 F at 0.73 Å and VF at 0.94 Å beneath it as cut"]}, "method": {"name": "r²SCAN+U (U = 1 eV on V) on a slab", "program": "dft"}, "notes": ["The cut breaks 10.4 V–F (1.89 to 2.01 Å) and 1.5 V–O (2.08 Å) bonds per nm², for the two new faces together.", "The slab's two sides differ, so its energy and stress are their means, and any pair of numbers is in the order of the terminations.", "With a U, the d or f electrons at a face may have several states, and no other was sought.", "The slab is bare and stoichiometric. A learned potential (PET-OMat) chose its cut.", "The remaining notes are on the crystal's structure and ground state.", "In our tests on five chlorides and bromides, the gap in r²SCAN with a U was up to 1.5 eV too narrow. We have tested no fluoride, whose gap may be several eV too narrow.", "r²SCAN+U can choose the wrong magnetic order, or give one to a crystal that really has none."], "caution": "Some of these results are doubtful; see the notes after them.", "structure": {"cell": {"a": 5.136, "b": 5.128, "c": 13.11, "alpha": 90.09, "beta": 90.34, "gamma": 119.9}, "sites": [["V", "1a", 0, 0, 0], ["V", "1a", 0.0142, -0.0019, 0.4939], ["V", "1a", 0.3268, 0.7071, 0.3278], ["V", "1a", 0.3669, 0.6686, 0.8375], ["V", "1a", 0.628, 0.327, 0.1631], ["V", "1a", 0.7344, 0.3616, 0.6661], ["O", "1a", -0.0092, 0.5724, 0.7501], ["O", "1a", 0.0774, 0.7757, 0.4196], ["O", "1a", 0.3488, 0.2581, 0.0862], ["O", "1a", 0.411, -0.0044, 0.2524], ["O", "1a", 0.6521, 0.7494, 0.914], ["O", "1a", 0.9156, 0.2686, 0.5856], ["F", "1a", 0.0665, 0.3317, 0.9157], ["F", "1a", 0.2543, 0.9297, 0.9134], ["F", "1a", 0.2509, 0.3582, 0.4174], ["F", "1a", 0.3376, 0.106, 0.5858], ["F", "1a", 0.4108, 0.4056, 0.7472], ["F", "1a", 0.5805, -0.0019, 0.7422], ["F", "1a", 0.5965, 0.5976, 0.2565], ["F", "1a", 0.6553, 0.9356, 0.4223], ["F", "1a", 0.7469, 0.0758, 0.0867], ["F", "1a", 0.7469, 0.6807, 0.5886], ["F", "1a", 0.9349, 0.6725, 0.0865], ["F", "1a", 0.9933, 0.4112, 0.2503]], "relaxed_in": "r²SCAN+U (U = 1 eV on V)", "starting_structure": "a calculated one from the Materials Project", "slab": {"atoms": 120, "thickness_A": 22.2, "surface_cell": {"a": 5.14, "b": 13.11, "gamma": 89.7}}}, "values": {"mean_surface_energy_J_per_m2": null, "ionisation_energy_eV": null, "electron_affinity_eV": null}, "ground_state": {"method": "r²SCAN+U", "program": "dft", "energy_above_hull_meV_per_atom": 26, "magnetic_order": "ferromagnetic", "kind_of_order_is_decided_in_this_method": false}, "notes_on_the_results": {"notes": ["As cut, the slab has an electric field inside, from a polar cut or from charge that passes between its sides, and it wasn't relaxed. Another termination of this face needn't have one. Such a field tilts a slab's levels, and makes its energy depend on its thickness. So its figures are unreliable, and none is given as a value.", "The remaining notes are on the crystal's structure and ground state.", "The crystal lies 26 meV per atom above another structure of this formula, one from our own calculations in space group Cc.", "The magnetic order is undecided, since the lowest states are too close to rank with confidence."], "on_the_method": {"known_error": "None applies, since it gives no value."}}, "run_times": {"this_property": ["The learned potential PET-OMat, first guess at the structure, which DFT may not use (24 atoms): 13 s on 4 vCPUs (AMD EPYC).", "The learned potential PET-OMat, screening and relaxations of candidate slabs, 3 runs (at most 96 atoms): from 1.8 min (1 face) to 13 min (16 faces) on 16 vCPUs, summing to 21 min.", "r²SCAN+U single point, 21 runs (spin-polarised): from 22 s (24 atoms, 48 k-points) to 14 min (120 atoms, 8 k-points, cell with vacuum) on 16 vCPUs, summing to 96 min.", "r²SCAN+U single point, 5 runs (120 atoms, spin-polarised, cell with vacuum): from 6.1 min (8 k-points) to 74 min (55 k-points) on 32 vCPUs, summing to 2.7 h.", "r²SCAN+U relaxation in a fixed cell, 12 runs (spin-polarised): from 30 s (24 atoms, 48 k-points, 7 steps) to 24 min (72 atoms, 24 k-points, cell with vacuum, 8 steps) on 16 vCPUs, summing to 2.0 h.", "r²SCAN+U single point with band energies, 3 runs (spin-polarised): from 19 s (24 atoms, 24 k-points, bands at 1 k-point) to 16 min (120 atoms, 18 k-points, bands at 22 k-points, cell with vacuum) on 16 vCPUs (Intel Xeon), summing to 29 min.", "HSE06 single point with band energies (24 atoms, 24 k-points, bands at 2 k-points, spin-polarised): 1.9 min on 16 vCPUs (Intel Xeon).", "HSE06 single point, 2 runs (72 atoms, 8 k-points, spin-polarised, cell with vacuum): 5.0 to 5.1 h each on 32 vCPUs (Intel Xeon).", "Together these used 478 vCPU-hours.", "These runs were for 5 cuts of its faces together."]}}